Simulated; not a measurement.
{"formula": "Ag5AuF8", "space_group": "I-4", "property": "infrared spectrum", "method": {"name": "r²SCAN, from the harmonic vibrations at Γ and the Born charges", "program": "dft", "known_error": "In our tests of r²SCAN on 200 measured infrared and Raman lines of 41 crystals, half of the frequencies were within 1.6% and nine in ten within 7%, soft ones worst, but no intensity was compared with a measurement."}, "notes": ["By symmetry, the optical modes are 9A, seen in Raman spectra alone; and 10B + 10E, seen in both Raman and infrared spectra.", "Only a few kinds of bond are examined in naming a mode's motion, so it may also stretch others.", "The lines are at their harmonic, transverse frequencies. Stability away from Γ wasn't calculated. Intensities are areas, averaged over directions and for a mole of the formula as it's written. A relative one has the largest as 100, and is null where symmetry forbids the line. Brackets give the direction of the field that is absorbed. Only the main shares of the kinetic energy are given.", "The values leave out spin–orbit coupling.", "The remaining notes are on the crystal's structure and ground state.", "r²SCAN puts Cu's and Ag's filled d levels too high, so such a compound's gap is typically 1 to 2 eV too narrow, and can close."], "structure": {"cell": {"a": 7.08, "c": 7.847}, "sites": [["Ag", "2a", 0, 0, 0], ["Ag", "8g", 0.1178, 0.2703, 0.6039], ["Au", "2c", 0, 0.5, 0.25], ["F", "8g", 0.0248, 0.224, 0.2594], ["F", "8g", 0.1128, 0.3146, 0.9223]], "relaxed_in": "r²SCAN", "starting_structure": "a calculated one from the Alexandria database"}, "values": {"infrared_active_lines": 20, "strongest_line_cm-1": 529, "its_intensity_km_per_mol": 620, "total_intensity_km_per_mol": 2090, "highest_polar_longitudinal_frequency_cm-1": 544, "lines": [{"frequency_cm-1": 38, "symmetry": "B (∥ c)", "relative_intensity": 0, "raman_active": true, "kinetic_energy": "Ag 91%"}, {"frequency_cm-1": 42, "symmetry": "E (⊥ c)", "relative_intensity": 1, "raman_active": true, "kinetic_energy": "Ag 67%, Au 22%"}, {"frequency_cm-1": 48, "symmetry": "A", "relative_intensity": null, "raman_active": true, "kinetic_energy": "Ag 95%"}, {"frequency_cm-1": 52, "symmetry": "A", "relative_intensity": null, "raman_active": true, "kinetic_energy": "Ag 92%"}, {"frequency_cm-1": 61, "symmetry": "B (∥ c)", "relative_intensity": 0, "raman_active": true, "kinetic_energy": "Ag 87%"}, {"frequency_cm-1": 67, "symmetry": "E (⊥ c)", "relative_intensity": 1, "raman_active": true, "kinetic_energy": "Ag 83%"}, {"frequency_cm-1": 83, "symmetry": "B (∥ c)", "relative_intensity": 3, "raman_active": true, "kinetic_energy": "Ag 56%, Au 39%"}, {"frequency_cm-1": 87, "symmetry": "E (⊥ c)", "relative_intensity": 1, "raman_active": true, "kinetic_energy": "Ag 54%, F 28%, Au 18%"}, {"frequency_cm-1": 93, "symmetry": "A", "relative_intensity": null, "raman_active": true, "kinetic_energy": "Ag 85%, F 15%"}, {"frequency_cm-1": 108, "symmetry": "E (⊥ c)", "relative_intensity": 6, "raman_active": true, "kinetic_energy": "Ag 80%, F 16%"}, {"frequency_cm-1": 114, "symmetry": "B (∥ c)", "relative_intensity": 5, "raman_active": true, "kinetic_energy": "Ag 77%"}, {"frequency_cm-1": 127, "symmetry": "E (⊥ c)", "relative_intensity": 3, "raman_active": true, "kinetic_energy": "F 61%, Ag 35%"}, {"frequency_cm-1": 144, "symmetry": "B (∥ c)", "relative_intensity": 55, "raman_active": true, "kinetic_energy": "F 81%", "motion": "stretches Ag–F"}, {"frequency_cm-1": 144, "symmetry": "A", "relative_intensity": null, "raman_active": true, "kinetic_energy": "F 93%", "motion": "turns AuF₄ groups"}, {"frequency_cm-1": 165, "symmetry": "A", "relative_intensity": null, "raman_active": true, "kinetic_energy": "F 95%", "motion": "stretches Ag–F"}, {"frequency_cm-1": 167, "symmetry": "E (⊥ c)", "relative_intensity": 24, "raman_active": true, "kinetic_energy": "F 94%", "motion": "stretches Ag–F"}, {"frequency_cm-1": 186, "symmetry": "B (∥ c)", "relative_intensity": 9, "raman_active": true, "kinetic_energy": "F 91%", "motion": "stretches Ag–F"}, {"frequency_cm-1": 188, "symmetry": "A", "relative_intensity": null, "raman_active": true, "kinetic_energy": "F 94%", "motion": "stretches Ag–F"}, {"frequency_cm-1": 205, "symmetry": "E (⊥ c)", "relative_intensity": 64, "raman_active": true, "kinetic_energy": "F 93%", "motion": "stretches Ag–F"}, {"frequency_cm-1": 224, "symmetry": "B (∥ c)", "relative_intensity": 0, "raman_active": true, "kinetic_energy": "F 90%", "motion": "stretches Ag–F"}, {"frequency_cm-1": 227, "symmetry": "A", "relative_intensity": null, "raman_active": true, "kinetic_energy": "F 94%", "motion": "bends AuF₄ groups"}, {"frequency_cm-1": 243, "symmetry": "B (∥ c)", "relative_intensity": 0, "raman_active": true, "kinetic_energy": "F 90%", "motion": "bends AuF₄ groups"}, {"frequency_cm-1": 257, "symmetry": "E (⊥ c)", "relative_intensity": 29, "raman_active": true, "kinetic_energy": "F 92%", "motion": "bends AuF₄ groups"}, {"frequency_cm-1": 266, "symmetry": "B (∥ c)", "relative_intensity": 0, "raman_active": true, "kinetic_energy": "F 98%", "motion": "stretches Ag–F"}, {"frequency_cm-1": 281, "symmetry": "E (⊥ c)", "relative_intensity": 34, "raman_active": true, "kinetic_energy": "F 96%", "motion": "stretches Ag–F"}, {"frequency_cm-1": 293, "symmetry": "A", "relative_intensity": null, "raman_active": true, "kinetic_energy": "F 96%", "motion": "stretches Ag–F"}, {"frequency_cm-1": 460, "symmetry": "A", "relative_intensity": null, "raman_active": true, "kinetic_energy": "F 100%", "motion": "stretches Au–F symmetrically"}, {"frequency_cm-1": 477, "symmetry": "B (∥ c)", "relative_intensity": 0, "raman_active": true, "kinetic_energy": "F 100%", "motion": "stretches Au–F antisymmetrically"}, {"frequency_cm-1": 529, "symmetry": "E (⊥ c)", "relative_intensity": 100, "raman_active": true, "kinetic_energy": "F 82%, Au 18%", "motion": "stretches Au–F antisymmetrically"}]}, "ground_state": {"method": "r²SCAN", "program": "dft", "energy_above_hull_meV_per_atom": 45, "magnetic_order": "none"}, "notes_on_the_results": {"notes": ["The Born charges, as means over directions and each element's atoms, are 1.34 for Ag, 2.05 for Au and −1.10 for F. A line's dipole needn't follow from the mean Born charges, since their principal values run from 0.70 to 1.68 for Ag, from 0.92 to 2.61 for Au and from −1.61 to −0.39 for F."]}, "run_times": {"this_property": ["r²SCAN DFPT Γ-point phonons, permittivity and Born charges with their ground state (14 atoms, 192 k-points, further k-points of its own for the field's response): 1.8 min on 16 vCPUs (Intel Xeon)."]}}